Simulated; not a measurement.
{"formula": "Bi6MoO12", "space_group": "R-3", "property": "elastic stiffness", "method": {"name": "r²SCAN, from the stresses under strains of about 1% with the atoms relaxed, at 0 K", "program": "dft", "known_error": "In our tests of r²SCAN on semiconductors and insulators without moments, the bulk modulus was typically 6% from the measured one (167 crystals), and the shear modulus 4%, mostly too high (57)."}, "notes": ["The constants are the independent ones, in Voigt's notation, with x along a and y in the plane of a and b.", "The first three moduli are a polycrystal's, as Hill's means of Reuss's and Voigt's bounds, and they give the sound speeds and the Debye temperature. The hydrostatic bulk modulus is a single crystal's, in the limit of zero pressure. The minimum conductivity is Cahill's estimate of what vibrations alone would carry in the same solid fully disordered, at high temperature, and isn't the crystal's.", "An elastically stable crystal can still have unstable vibrations.", "The values leave out spin–orbit coupling.", "The remaining notes are on the crystal's structure and ground state.", "With spin–orbit coupling a gap in r²SCAN is usually too narrow, so it needn't be nearer the real one than the gap without."], "caution": "Some of these results are doubtful; see the notes after them.", "structure": {"cell": {"a": 10.407, "c": 9.354}, "sites": [["Bi", "18f", 0.0472, 0.2387, 0.6599], ["Mo", "3a", 0, 0, 0], ["O", "18f", 0.0412, 0.1694, 0.8837], ["O", "18f", 0.0397, 0.2001, 0.3861]], "relaxed_in": "r²SCAN", "starting_structure": "a calculated one from the Alexandria database"}, "values": {"bulk_modulus_GPa": 68.6, "shear_modulus_GPa": 27.5, "young_modulus_GPa": 72.8, "poisson_ratio": 0.32, "elastically_stable": true, "elastic_constants_GPa": {"C11": 103, "C12": 46.0, "C13": 36.3, "C33": 189, "C44": 25.7, "C14": 14.9, "C15": -5.9}, "density_g_per_cm3": 8.75, "hydrostatic_bulk_modulus_GPa": 67.0, "bulk_modulus_bounds_GPa": [67.0, 70.3], "shear_modulus_bounds_GPa": [20.5, 34.5], "universal_anisotropy_index": 3.4, "bulk_over_shear_modulus": 2.49, "young_moduli_along_x_y_z_GPa": [58.5, 58.5, 171], "linear_compressibilities_along_x_y_z_per_TPa": [5.97, 5.97, 3.0], "longitudinal_sound_speed_km_per_s": 3.47, "transverse_sound_speed_km_per_s": 1.77, "mean_sound_speed_km_per_s": 1.99, "debye_temperature_K": 238, "minimum_lattice_thermal_conductivity_W_per_m_K": 0.63}, "ground_state": {"method": "r²SCAN", "program": "dft", "energy_above_hull_meV_per_atom": 31, "magnetic_order": "none"}, "notes_on_the_results": {"notes": ["The crystal is so anisotropic that its polycrystal's shear modulus, and what follows from that, is only a rough guide.", "The remaining notes are on the crystal's structure and ground state.", "Without spin–orbit coupling, a wide gap in r²SCAN of an oxide of Bi is typically within about 10% of the measured edge of absorption."]}, "run_times": {"this_property": ["r²SCAN relaxation in a fixed cell for the elastic constants, 4 runs (19 atoms, 81 k-points, 6 steps): 20 s to 2.1 min each on 16 vCPUs, summing to 3.6 min.", "r²SCAN relaxation in a fixed cell for the elastic constants (19 atoms, 81 k-points, 1 step): 20 s on 4 vCPUs (Intel Xeon Platinum 8259CL).", "Together these used 60 vCPU-minutes."]}}